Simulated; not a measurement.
{"film": "amorphous In–Ga–Zn oxide (In:Ga:Zn = 2:1:1)", "defect": "none", "method": "Plane-wave PAW DFT in VASP 6.6.1, with the potentials In_d, Ga_d_GW, Zn, O and H, at 450 eV, in a periodic amorphous cell of about 72 metal atoms, made self-consistent at the one k-point (¼, ¼, ¼). Each run begins with a rough one in PBEsol, which in a charged cell gives a BRMIX warning, as it starts from neutral atoms. Every run is a single point at a structure that r²SCAN relaxed in our DFT code, in a cell that a learned potential had quenched. The O K edge is the absorption of X-rays by one O's 1s electron, in the dipole approximation, as the mean of three polarisations. The cell is made self-consistent, without spin, with a whole 1s electron or half of one taken from that O and from the cell, in the meta-GGA r²SCAN or LAK. With that density held, the empty levels are found at four special k-points. A line's energy is its level, plus the cost in total energy of the whole hole in the same functional, plus one constant for each method, which puts crystalline ZnO's highest peak at 537.6 eV, the median of seven published spectra, which span 1.1 eV. Lines are Gaussians, 1 eV wide at half height, and there are no vibrations or excitations of a second electron. Everything is for 528 to 548 eV. The edge is where the cross-section first reaches 0.25 Mb, the mean energy is weighted by it, and a peak is a maximum that stands out by 3% of the highest. An initial-state shift is the depth of r²SCAN's 1s level with no hole, less the mean in the perfect cell. The O were drawn at random. In, Ga and Zn count as bonded to O within 2.65, 2.35 and 2.5 Å, and to H within 2.45, 2.2 and 2.25, and H to O within 1.3.", "film's_making": "The film is modelled by 8 cubic, periodic and stoichiometric cells of 171 atoms, with no surface and no hydrogen of their own. A learned potential cooled each from a melt, at 10 K/ps from 1,900 to 700 K, at no pressure. r²SCAN relaxed the cells to zero pressure, though a cube keeps a shear stress of about 1 GPa, and aged them: it put a vacancy (neutral, and +2) or a proton at each O, or a hydride beside each metal atom, relaxed, undid that and relaxed again, and kept any form that was over 0.04 eV lower with no O–O or metal–metal bond. A wider search can still find lower ones. A sputtered or ALD film isn't made so, and its structure may differ.", "known_errors": "At three sites in r²SCAN with a whole hole, a 3×3×3 mesh in place of the four k-points changed the cross-section by 1% on average, and moved the edge and peaks by at most 0.1 eV, though a faint peak can come or go. No larger cell was tried, and no second code has repeated a spectrum.", "lab_check": "Six measured peaks of crystalline β-Ga₂O₃, In₂O₃ and Mg(OH)₂ were compared with our nearest ones. On the scale that we had fixed beforehand, from the highest peaks of ZnO and MgO, r²SCAN's with a whole hole were 1.0 eV off on average, or 30% of the peaks' spacing, which misses our bar of 15%. That matched different peaks of MgO, so after seeing the spectra we set the scale here on ZnO alone. On it the miss is 0.5 eV (15%) with a whole hole in either functional, which is no fresh test. Half a hole does as well on the oxides, but gives no separate first peak in the hydroxide. The heights weren't checked, and we found no measured spectrum of a film like these or of a defect.", "summary_of": "O K edges", "density_g/cm³": 6.1, "cells": 8, "the edge of an O drawn at random, in eV": {"values": 64, "mean": {"r²SCAN, whole hole": 531.87, "r²SCAN, half a hole": 531.78, "LAK, whole hole": 531.83}, "standard_deviation": {"r²SCAN, whole hole": 0.44, "r²SCAN, half a hole": 0.48, "LAK, whole hole": 0.44}, "least": {"r²SCAN, whole hole": 530.88, "r²SCAN, half a hole": 530.72, "LAK, whole hole": 530.79}, "most": {"r²SCAN, whole hole": 533.05, "r²SCAN, half a hole": 533.1, "LAK, whole hole": 533.04}, "mean_by_the_atom's_neighbours,_or_for_a_hydroxyl's_H_by_its_O's": {"In2Ga (7 values)": {"r²SCAN, whole hole": 531.85, "r²SCAN, half a hole": 531.8, "LAK, whole hole": 531.84}, "In2GaZn (8 values)": {"r²SCAN, whole hole": 532.01, "r²SCAN, half a hole": 531.89, "LAK, whole hole": 531.98}, "In3 (6 values)": {"r²SCAN, whole hole": 531.18, "r²SCAN, half a hole": 531.05, "LAK, whole hole": 531.12}, "In3Ga (7 values)": {"r²SCAN, whole hole": 532.06, "r²SCAN, half a hole": 531.94, "LAK, whole hole": 532.03}, "In3Zn (7 values)": {"r²SCAN, whole hole": 531.62, "r²SCAN, half a hole": 531.5, "LAK, whole hole": 531.56}, "In4 (7 values)": {"r²SCAN, whole hole": 531.54, "r²SCAN, half a hole": 531.38, "LAK, whole hole": 531.5}, "InGa2 (6 values)": {"r²SCAN, whole hole": 532.33, "r²SCAN, half a hole": 532.34, "LAK, whole hole": 532.31}, "InGa2Zn (4 values)": {"r²SCAN, whole hole": 532.58, "r²SCAN, half a hole": 532.51, "LAK, whole hole": 532.51}, "InGaZn (5 values)": {"r²SCAN, whole hole": 531.73, "r²SCAN, half a hole": 531.63, "LAK, whole hole": 531.69}}}, "the mean energy of an O drawn at random, in eV": {"values": 64, "mean": {"r²SCAN, whole hole": 538.42, "r²SCAN, half a hole": 538.66, "LAK, whole hole": 538.4}, "standard_deviation": {"r²SCAN, whole hole": 0.24, "r²SCAN, half a hole": 0.3, "LAK, whole hole": 0.25}, "least": {"r²SCAN, whole hole": 537.87, "r²SCAN, half a hole": 538.0, "LAK, whole hole": 537.82}, "most": {"r²SCAN, whole hole": 539.04, "r²SCAN, half a hole": 539.37, "LAK, whole hole": 539.08}, "mean_by_the_atom's_neighbours,_or_for_a_hydroxyl's_H_by_its_O's": {"In2Ga (7 values)": {"r²SCAN, whole hole": 538.62, "r²SCAN, half a hole": 538.88, "LAK, whole hole": 538.61}, "In2GaZn (8 values)": {"r²SCAN, whole hole": 538.54, "r²SCAN, half a hole": 538.82, "LAK, whole hole": 538.53}, "In3 (6 values)": {"r²SCAN, whole hole": 538.21, "r²SCAN, half a hole": 538.34, "LAK, whole hole": 538.18}, "In3Ga (7 values)": {"r²SCAN, whole hole": 538.39, "r²SCAN, half a hole": 538.63, "LAK, whole hole": 538.38}, "In3Zn (7 values)": {"r²SCAN, whole hole": 538.26, "r²SCAN, half a hole": 538.41, "LAK, whole hole": 538.23}, "In4 (7 values)": {"r²SCAN, whole hole": 538.22, "r²SCAN, half a hole": 538.35, "LAK, whole hole": 538.22}, "InGa2 (6 values)": {"r²SCAN, whole hole": 538.59, "r²SCAN, half a hole": 538.93, "LAK, whole hole": 538.56}, "InGa2Zn (4 values)": {"r²SCAN, whole hole": 538.62, "r²SCAN, half a hole": 539.01, "LAK, whole hole": 538.6}, "InGaZn (5 values)": {"r²SCAN, whole hole": 538.46, "r²SCAN, half a hole": 538.71, "LAK, whole hole": 538.42}}}, "film's_spectrum,_as_the_mean_of_64_O": {"cross-section_in_Mb_at_every_0.5_eV_from_528_eV": {"r²SCAN, whole hole": "0.00 0.00 0.00 0.00 0.01 0.03 0.07 0.16 0.32 0.54 0.76 0.90 0.91 0.87 0.80 0.75 0.72 0.72 0.73 0.75 0.75 0.73 0.70 0.65 0.59 0.54 0.50 0.46 0.42 0.38 0.36 0.34 0.33 0.32 0.32 0.32 0.32 0.32 0.33 0.34 0.34", "r²SCAN, half a hole": "0.00 0.00 0.00 0.01 0.02 0.05 0.11 0.20 0.34 0.53 0.72 0.84 0.88 0.89 0.87 0.84 0.83 0.84 0.86 0.89 0.91 0.91 0.88 0.84 0.78 0.71 0.65 0.60 0.54 0.49 0.45 0.42 0.40 0.39 0.38 0.37 0.37 0.37 0.38 0.38 0.38", "LAK, whole hole": "0.00 0.00 0.00 0.00 0.01 0.03 0.08 0.18 0.33 0.54 0.75 0.88 0.89 0.85 0.79 0.74 0.70 0.70 0.70 0.72 0.71 0.69 0.66 0.62 0.57 0.52 0.48 0.45 0.41 0.38 0.36 0.34 0.33 0.32 0.32 0.32 0.31 0.32 0.33 0.33 0.34"}, "peaks_in_eV_(and_Mb)": {"r²SCAN, whole hole": "533.8 (0.92), 537.7 (0.76)", "r²SCAN, half a hole": "534.5 (0.89), 538.1 (0.91)", "LAK, whole hole": "533.8 (0.90)"}, "edge_eV": {"r²SCAN, whole hole": 531.8, "r²SCAN, half a hole": 531.69, "LAK, whole hole": 531.76}, "mean_energy_eV": {"r²SCAN, whole hole": 538.43, "r²SCAN, half a hole": 538.66, "LAK, whole hole": 538.41}}}